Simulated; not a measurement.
{"formula": "YNi2B2C", "space_group": "I4/mmm", "property": "electric field gradients and quadrupole couplings", "method": {"name": "r²SCAN", "program": "our DFT code", "known_error": "In our tests on 74 crystals, 83 quadrupole couplings of various elements lay typically 10% from the measured ones, and within 25% four times in five, though small ones can be far off."}, "notes": ["The gradients are for atoms at rest. Vzz is the tensor's principal value of largest size. A coupling is the size of eQVzz/h, for the isotope's tabulated quadrupole moment Q (Stone, IAEA, INDC(NDS)-0833, 2021).", "The gradient at Ni is less sure than the known error says. In our repeats of gradients over 0.3 × 10²¹ V/m² that passed our other checks, our DFT code's and VASP's sizes differed by over a quarter at 17 of 48 sites of Ni and 12 of 44 of Ir, against 4% of all others."], "caution": "Some of these results are doubtful; see the notes after them.", "structure": {"cell": {"a": 3.519, "c": 10.404}, "sites": [["Y", "2a", 0, 0, 0], ["Ni", "4d", 0, 0.5, 0.25], ["B", "4e", 0, 0, 0.3565], ["C", "2b", 0, 0, 0.5]], "relaxed_in": "r²SCAN", "starting_structure": "a calculated one from the Materials Project"}, "values": {"sites": {"Y": {"Vzz_1e21_V_per_m2": 6.95, "asymmetry": 0.0}, "Ni": {"Vzz_1e21_V_per_m2": 2.48, "asymmetry": 0.0, "isotope": "61Ni", "quadrupole_coupling_size_MHz": 9.73, "highest_NQR_line_MHz": 4.86}, "B": {"Vzz_1e21_V_per_m2": -1.25, "asymmetry": 0.0, "Vzz_axis": "along c (towards a neighbouring C)", "isotope": "11B", "quadrupole_coupling_size_MHz": 1.23, "highest_NQR_line_MHz": 0.614}, "C": {"Vzz_1e21_V_per_m2": -1.71, "asymmetry": 0.0}}}, "ground_state": {"method": "r²SCAN", "program": "our DFT code", "energy_above_hull_meV_per_atom": 0, "magnetic_order": "none"}, "notes_on_the_results": {"notes": ["By Löwdin's projections, B's p orbital along the axis of Vzz holds 0.96 electrons, and the two across it 0.88 each on average. These counts move charge from anions to cations, so they compare only between sites with like neighbours, and to about 0.03 electron. So small an imbalance says little about the gradient.", "At Y, Ni and C, a coarser mesh of k-points may change the gradient by up to a quarter, or by 0.04 × 10²¹ V/m² where it is small."]}, "run_times": {"this_property": ["Our DFT code, r²SCAN single point with electric field gradients (6 atoms, 6,561 k-points): 5 s on 16 vCPUs (AMD EPYC).", "Our DFT code, r²SCAN single point with electric field gradients (6 atoms, 3,087 k-points): 8 s on 4 vCPUs (AMD EPYC).", "Our DFT code, r²SCAN single point (6 atoms, 1,600 k-points): 12 s on 4 vCPUs (Intel Xeon).", "Together these used 2.7 vCPU-minutes."]}}